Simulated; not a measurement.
{"formula": "Sr3CdTa2O9", "space_group": "C2", "property": "spin–orbit splittings at the band edges", "method": {"name": "r²SCAN with spin–orbit coupling", "program": "dft", "known_error": "In our tests on 11 semiconductors with no atom heavier than tellurium, r²SCAN's split-off energies were typically 5% under the measured ones (in Carrier and Wei, arXiv:cond-mat/0403409), while its gaps are usually too narrow, and its spin splittings have had only one test against measurement (Sakano et al., arXiv:1205.3005)."}, "notes": ["The bands, and so the gap, were made self-consistent with spin–orbit coupling, with no atom moved.", "Coordinates of k are in the reciprocal axes of the conventional cell.", "The remaining notes are on the crystal's structure and ground state.", "In a wide-gap oxide of Ti, V, Nb, Ta, Mo or W, the gap in r²SCAN is typically 0 to 15% below the measured edge of absorption, by our tests.", "With spin–orbit coupling a gap in r²SCAN is usually too narrow, so it needn't be nearer the real one than the gap without."], "values": {"r²SCAN_gap_without_the_coupling_eV": 4.21, "r²SCAN_gap_with_the_coupling_eV": 4.09, "valence_top_at": "near k = (0.44, 0.28, 0.15)", "conduction_bottom_at": "near k = (0, 0.06, 0)", "valence_spin_splitting_meV": 39, "conduction_split_off_energy_eV": 0.34, "conduction_spin_splitting_meV": 33, "conduction_spin_splitting_coefficient_α_eV_Å": 0.29}, "structure": {"cell": {"a": 9.788, "b": 5.811, "c": 7.198, "beta": 91.05}, "sites": [["Sr", "2a", 0, 0, 0], ["Sr", "4c", 0.1596, 0.5114, 0.6707], ["Cd", "2b", 0, 0.0171, 0.5], ["Ta", "4c", 0.1729, 0.5089, 0.169], ["O", "2a", 0, 0.4484, 0], ["O", "4c", 0.0728, 0.7436, 0.301], ["O", "4c", 0.1287, 0.2842, 0.3518], ["O", "4c", 0.1555, 0.0889, 0.7207], ["O", "4c", 0.227, 0.7508, 0.9698]], "relaxed_in": "r²SCAN", "starting_structure": "a guess, made by putting other elements into another crystal's structure, and relaxing or resizing it with learned potentials"}, "ground_state": {"method": "r²SCAN", "program": "dft", "energy_above_hull_meV_per_atom": 2, "magnetic_order": "none"}, "notes_on_the_results": {"notes": ["Without the coupling, the conduction edge at Γ has three levels within 191 meV. With it, the second pair of levels there lies 174 meV higher than the first, and the third 453 meV higher. That fits one threefold level which the crystal field has split, with a split-off energy of 338 meV, though the levels' orbitals weren't examined.", "Without the coupling, the valence edge isn't a threefold level that lies clear of the other bands, so it gets no split-off energy.", "Spins at the valence edge: the band's two branches lie 39 meV apart. The edge is a valley away from the k-points at which time reversal makes them meet, so it has no linear coefficient. Of such points the band comes nearest to the edge at the zone-boundary point k = (0.5, 0.5, −0.5), 27 meV lower, near which its branches part by 2αk, with α of 0.07 eV Å roughly along [2 −3 2], under 0.05 roughly along [1 3 2], and next to nothing at right angles to both.", "Spins at the conduction edge: the band's two branches lie 33 meV apart. The edge lies 0.060 Å⁻¹ from Γ, where time reversal makes them meet, and 9.8 meV lower than the band there. Near Γ they part by 2αk, with a linear coefficient α of 0.29 eV Å roughly across [3 0 2] and next to nothing along it. The spins point towards the point or away from it, in a radial pattern, one way where k lies roughly along [2 0 3] and the other way where it lies across that. Their component along any one axis makes up at most 54% of their squared length, with each direction of k weighted by its splitting squared. Rashba's pattern makes up 6% of the spins' squared length, with the same weights."]}, "run_times": {"this_property": ["r²SCAN+SOC single point with band energies (15 atoms, 48 k-points, with a search for the band edges over many further k-points): 29 s on 16 vCPUs (AMD EPYC)."]}}